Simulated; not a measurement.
{"formula": "La6P5Te", "space_group": "C2/m", "property": "Bader charges", "method": {"name": "r²SCAN+rVV10, with Bader's analysis of the density", "program": "our DFT code", "known_error": "In our tests on over 100 crystals, our DFT code's and VASP's mean charges of an element differed by 0.01 e in the median, and by about 0.3 e at most, in perchlorates, where our DFT code's match a calculation with all the electrons."}, "notes": ["A Bader charge is not an oxidation state: in a salt it's usually smaller, and in an alloy it also counts how the atoms share the space.", "Our own script averages the atoms' charges, and gives any maximum of the density on a bond between two like atoms of a non-metal or metalloid to those atoms.", "Electrons between the atoms, as in an electride, count as an atom's unless the density has a maximum there.", "The values leave out spin–orbit coupling."], "values": {"mean_charges_e": {"La": 1.68, "P": -1.76, "Te": -1.28}, "mean_basin_volumes_Å3": {"La": 22.7, "P": 33.4, "Te": 39.6}}, "structure": {"cell": {"a": 7.496, "b": 12.975, "c": 7.483, "beta": 109.55}, "sites": [["La", "4i", 0.2374, 0, 0.7596], ["La", "8j", 0.2388, 0.175, 0.2422], ["P", "2a", 0, 0, 0], ["P", "4g", 0, 0.337, 0], ["P", "4h", 0, 0.1672, 0.5], ["Te", "2d", 0, 0.5, 0.5]], "relaxed_in": "r²SCAN+rVV10", "starting_structure": "a calculated one from the Alexandria database"}, "ground_state": {"method": "r²SCAN+rVV10", "program": "our DFT code", "energy_above_hull_meV_per_atom": 4, "magnetic_order": "none"}, "run_times": {"this_property": ["Our DFT code, r²SCAN+rVV10 single point with Bader charges (12 atoms, 288 k-points): 21 s on 16 vCPUs (AMD EPYC)."]}}